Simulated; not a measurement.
{"material": "Pm-3n Nb₃Ge(111) on Pnma TiSi(001)", "family": "joints between two conductors", "design": {"substrate": "TiSi", "film": "Nb3Ge", "fit": 1}, "method": "One abrupt interface between two stoichiometric slabs in vacuum, at 0 K, with the film strained to the substrate. Indices are on the axes of each space group's standard setting. Each crystal was relaxed beforehand in r²SCAN+rVV10 in VASP. The learned potential PET-MAD ranked its faces and endings, and with D3 chose the arrangement, and but for magnetic metals and some other magnets set the film's thinning and inner displacements and each slab's far face, which DFT holds as they are. r²SCAN+rVV10 in our DFT code (PAW, 480 eV, dipole correction) relaxed up to 6 Å on each side of the interface, and the same atoms of each slab alone, for up to three pairs of endings. The values are those of the pair with the highest work of separation less the cost of its two cuts, which is the potential's less what the bare slabs gain in DFT.", "check_against_measurements": {"summary": "The works were compared with published values for 30 pairs. The 6 pairs of solid elements, whose values rest on estimated surface energies, were 0.27 J/m² off (root mean square), but the 24 of a metal on a carbide, nitride or boride, mostly measured as liquid drops and then raised by 28% (the median by which the solid metals' calculated surface energies exceed their liquids' measured surface tensions), were 1.3 J/m² too high on average, and their differences hardly beat predicting none (1.15 against 1.26 J/m²). The work functions of 41 faces, nearly all of elements, were 0.31 eV off, and 0.11 eV too low on average. Works between other compounds, and the distance, are unchecked. About a fifth of the library was added after this comparison: most of its magnets, ordered alloys and semimetals, every crystal of over 24 atoms, and those with Pr, Nd or a noble gas.", "properties": {"work of separation": {"bar": "missed, with an error in a change of 1.18 J/m², against a bar of 0.45 and 1.44 for predicting no change", "least_change_taken_as_resolved": "1.45 J/m²"}, "contact potential": {"bar": "missed, with an error in a change of 0.41 eV, against a bar of 0.30 and 0.82 for predicting no change", "least_change_taken_as_resolved": "0.45 eV"}}}, "warnings": ["Nothing tests how far the two crystals would react in time, or whether this interface could be grown. Other faces, endings or oxygen contents can give very different values."], "substrate": {"formula": "TiSi", "space_group": "Pnma", "lattice_lengths_A": [6.5, 3.627, 4.988], "face": "(001)", "cells_in_the_ending": 1, "outer_planes_before_relaxing": "TiSi, TiSi at 1.2 Å, TiSi at 2.5 Å", "on_the_relaxed_bare_face": "each element's outermost atom lies at a depth of 0.0 Å for Si and 0.1 Å for Ti", "bare_work_function_eV": 3.98}, "film": {"formula": "Nb3Ge", "space_group": "Pm-3n", "lattice_lengths_A": [5.134, 5.134, 5.134], "face": "(111)", "cells_in_the_ending": 1, "outer_planes_before_relaxing": "Nb₃, Ge at 0.7 Å, Nb₃ at 1.5 Å, Ge at 2.2 Å", "on_the_relaxed_bare_face": "each element's outermost atom lies at a depth of 0.0 Å for Nb and 0.7 Å for Ge", "note": "The lattice lengths are the unstrained crystal's, and the bare levels the strained film's.", "bare_work_function_eV": 3.7}, "fit": "1 cell of Nb₃Ge(111) on 2 of TiSi(001), with [1-10] along [010], in 47.1 Å² and 72 atoms; the film is strained by +3.4% and −0.1% in the plane and −1.2% along its normal", "values": {"work_of_separation_J_per_m2": 3.8, "shortest_distance_across_A": 2.52, "contact_potential_eV": -0.29}, "standard_errors": {}, "definitions": {"work_of_separation_J_per_m2": "The energy to part the interface into two relaxed slabs, with the film still strained.", "shortest_distance_across_A": "The shortest distance between an atom of the substrate and one of the film.", "contact_potential_eV": "The film's work function less the substrate's, on the bare faces that join."}, "search": ["the learned potential PET-MAD, with D3's dispersion, relaxed 32 placings of 2 pairs of endings, and has a work of separation of 4.26 J/m² for this one", "TiSi ends, before relaxing and in one cell of its face, in TiSi, TiSi at 1.2 Å, TiSi at 2.5 Å", "Nb₃Ge ends, before relaxing and in one cell of its face, in Nb₃, Ge at 0.7 Å, Nb₃ at 1.5 Å, Ge at 2.2 Å"], "other_endings": ["in the same DFT with Nb₃Ge ending in Ge, Nb₃ at 0.7 Å, Ge at 1.5 Å, Nb₃ at 2.2 Å, which ranks 0.38 J/m² behind: contact potential +0.05 eV and work of separation 3.45 J/m², with a bare work function of 4.03 eV for Nb₃Ge and Ge–Si nearest across (its joined cell's furthest atom, of Ge, moved 0.80 Å)"], "bonding": "shortest distance across 2.52 Å (Nb–Si, the film's atom first); contacts within 1.17 times their covalent radii and 0.7 Å of both atoms' shortest: Nb–Si 19.1 per nm² at 2.52–3.04 Å, Nb–Ti 17.0 per nm² at 2.58–3.25 Å, Ge–Ti 2.1 per nm² at 2.61 Å", "structure": {"cell_A": [[-7.254, 0.0, 0.0], [-3.627, -6.5, 0.0], [0.0, 0.0, 38.4]], "symbols": "Ti Si Si Ti Ti Si Si Ti Ti Si Si Ti Ti Si Si Ti Ti Si Si Ti Ti Si Si Ti Ti Si Si Ti Ti Si Si Ti Ti Si Si Ti Ti Si Si Ti Ge Nb Nb Nb Ge Nb Nb Nb Ge Nb Nb Nb Ge Nb Nb Nb Ge Nb Nb Nb Ge Nb Nb Nb Ge Nb Nb Nb Ge Nb Nb Nb", "substrate_atoms": 40, "positions_from_the_learned_potential_A": [[-6.35, -4.59, 7.74], [-4.53, -6.28, 7.64], [-4.54, -2.95, 8.57], [-6.35, -1.12, 8.8], [-4.54, -5.34, 10.09], [-6.35, -3.52, 10.13], [-6.35, -0.29, 11.2], [-4.53, -2.1, 11.25], [-6.35, -4.39, 12.54], [-4.53, -6.21, 12.62], [-4.53, -2.96, 13.67], [-6.35, -1.16, 13.73], [-4.52, -5.34, 15.0], [-6.35, -3.55, 15.12], [-6.36, -0.3, 16.11], [-4.53, -2.11, 16.21], [-6.38, -4.38, 17.57], [-4.54, -6.17, 17.53], [-4.53, -3.0, 18.63], [-6.41, -1.19, 18.59], [-2.72, -4.59, 7.74], [-8.16, -6.28, 7.64], [-8.16, -2.95, 8.57], [-2.72, -1.12, 8.8], [-8.16, -5.34, 10.09], [-2.72, -3.52, 10.13], [-2.72, -0.29, 11.2], [-8.16, -2.1, 11.25], [-2.72, -4.39, 12.54], [-8.16, -6.21, 12.62], [-8.16, -2.96, 13.67], [-2.72, -1.17, 13.73], [-8.17, -5.35, 15.01], [-2.72, -3.54, 15.11], [-2.71, -0.28, 16.09], [-8.17, -2.15, 16.32], [-2.69, -4.4, 17.53], [-8.16, -6.24, 17.5], [-8.26, -3.08, 19.0], [-2.67, -1.18, 18.56], [-6.13, -4.88, 30.76], [-1.49, -1.21, 30.15], [-9.0, -4.39, 30.15], [-4.31, -2.56, 30.14], [-6.14, -0.54, 29.34], [-3.36, -0.07, 28.83], [-7.11, -3.24, 28.83], [-4.28, -4.79, 28.82], [-2.51, -2.71, 27.99], [-8.82, -5.37, 27.36], [-5.22, -2.21, 27.34], [-0.76, -0.53, 27.35], [-6.13, -4.87, 26.6], [-3.43, -4.34, 25.86], [-3.4, -1.04, 25.87], [-7.91, -2.72, 25.87], [-6.13, -0.54, 25.15], [-5.24, -3.3, 24.31], [-1.59, -0.04, 24.42], [-7.99, -4.9, 24.41], [-2.52, -2.7, 23.72], [-7.09, -2.11, 23.07], [-3.43, -5.34, 22.97], [-4.3, -0.61, 22.96], [-6.11, -5.21, 22.29], [-1.53, -1.21, 21.2], [-8.71, -4.26, 21.58], [-3.84, -2.56, 21.09], [-6.15, -0.46, 21.06], [-7.54, -5.9, 19.98], [-6.29, -3.2, 20.58], [-4.4, -5.31, 19.95]], "relaxed_positions_A": [[-6.35, -4.59, 7.74], [-4.53, -6.28, 7.64], [-4.54, -2.95, 8.57], [-6.35, -1.12, 8.8], [-4.54, -5.34, 10.09], [-6.35, -3.52, 10.13], [-6.35, -0.29, 11.2], [-4.53, -2.1, 11.25], [-6.35, -4.39, 12.54], [-4.53, -6.21, 12.62], [-4.53, -2.96, 13.67], [-6.35, -1.15, 13.74], [-4.52, -5.34, 15.02], [-6.36, -3.54, 15.14], [-6.37, -0.31, 16.13], [-4.53, -2.12, 16.24], [-6.38, -4.36, 17.6], [-4.55, -6.18, 17.55], [-4.52, -3.0, 18.7], [-6.42, -1.19, 18.63], [-2.72, -4.59, 7.74], [-8.16, -6.28, 7.64], [-8.16, -2.95, 8.57], [-2.72, -1.12, 8.8], [-8.16, -5.34, 10.09], [-2.72, -3.52, 10.13], [-2.72, -0.29, 11.2], [-8.16, -2.1, 11.25], [-2.72, -4.39, 12.54], [-8.16, -6.21, 12.62], [-8.16, -2.96, 13.67], [-2.72, -1.15, 13.74], [-8.16, -5.35, 15.02], [-2.72, -3.53, 15.12], [-2.71, -0.28, 16.11], [-8.17, -2.14, 16.33], [-2.72, -4.39, 17.53], [-8.17, -6.24, 17.53], [-8.29, -3.1, 19.05], [-2.68, -1.16, 18.62], [-6.1, -4.88, 30.83], [-1.46, -1.21, 30.22], [-8.97, -4.4, 30.22], [-4.28, -2.56, 30.22], [-6.11, -0.54, 29.41], [-3.33, -0.07, 28.91], [-7.08, -3.24, 28.91], [-4.25, -4.79, 28.9], [-2.48, -2.71, 28.06], [-8.79, -5.37, 27.43], [-5.19, -2.21, 27.41], [-0.73, -0.53, 27.42], [-6.1, -4.87, 26.68], [-3.4, -4.34, 25.94], [-3.37, -1.05, 25.95], [-7.88, -2.73, 25.94], [-6.1, -0.54, 25.22], [-5.2, -3.26, 24.37], [-1.53, -0.02, 24.49], [-7.96, -4.89, 24.46], [-2.48, -2.7, 23.8], [-7.08, -2.07, 23.16], [-3.37, -5.33, 23.03], [-4.25, -0.61, 23.03], [-6.05, -5.19, 22.35], [-1.51, -1.2, 21.27], [-8.68, -4.26, 21.67], [-3.86, -2.58, 21.21], [-6.12, -0.47, 21.12], [-7.54, -5.88, 20.01], [-6.32, -3.21, 20.63], [-4.36, -5.3, 19.96]], "largest_force_eV_per_A": 0.037}, "run_times": ["structure search with the learned potential PET-MAD and D3 (72 atoms): 237 s on 16 vCPUs (AMD EPYC).", "r²SCAN+rVV10 relaxation of a slab in our DFT code, 5 runs (32 to 72 atoms): 57 to 235 s each on 16 vCPUs (AMD EPYC, Intel Xeon).", "r²SCAN+rVV10 single point of a slab in our DFT code, 5 runs (32 to 72 atoms): 29 to 160 s each on 16 vCPUs (AMD EPYC, Intel Xeon)."]}